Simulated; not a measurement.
{"formula": "TcCl4F", "space_group": "P-1", "property": "relaxed structure and formation energy", "method": {"name": "r²SCAN+rVV10", "program": "dft", "known_error": "On crystals of molecules or chains in our tests, it missed measured formation enthalpies by 0.07 eV per atom and volumes by 3% on average. Its competing phases and elements may have used any of our builds. Put on one zero, their energies agreed within 0.13 meV per atom in nine of ten, but about one magnetic run in fifty ended in another state."}, "notes": ["A learned potential took the relaxation's first steps, and DFT finished it. No distortion of lower symmetry was looked for, except any that an order of spins or orbitals brings, so the crystal may be unstable against one.", "The hull is built from a list of measured and predicted phases of these elements, in the same method. Most of those were relaxed by a learned potential and then loosely by DFT, which in a few left the potential's cell as it was.", "In our tests the cohesive energies of 22 transition metals missed by 0.4 eV per atom on average, and a compound carries its elements' errors in proportion.", "The density takes Tc's mass number as 98.", "The cohesive energy is relative to free atoms, and not to free molecules.", "A label such as Tc1 counts that element's sites, in the structure's order.", "The formation energy is relative to hcp Tc, Cl₂ molecules and F₂ molecules.", "Another structure of this formula may hold other molecules, as an isomer does, and then isn't a form of the same compound.", "Technetium has no stable isotope, so this crystal is radioactive.", "Without a U, r²SCAN+rVV10 can turn an insulating oxide or halide with moments into a metal.", "r²SCAN+rVV10 can give a metal moments that are too large, or that the real one lacks, and can choose the wrong order."], "caution": "Some of these results are doubtful; see the notes after them.", "values": {"formation_energy_eV_per_atom": -1.172, "energy_above_hull_meV_per_atom": 10, "cohesive_energy_eV_per_atom": 3.3, "band_gap_eV": 0.0, "states_at_fermi_level_per_eV_per_atom": 0.33, "unenhanced_sommerfeld_coefficient_mJ_per_K2_per_mol_of_atoms": 0.79, "density_g_per_cm3": 3.05, "volume_Å3_per_atom": 23.45, "magnetic_order": "antiferromagnetic", "kind_of_order_is_decided_in_this_method": true, "net_moment_μB_per_formula_unit": 0.0, "dimensions_of_bonding": 0, "is_polar": false, "nearest_neighbours_Å": {"Tc–F": 2.05, "Tc–Cl": 2.21}, "neighbours": {"Tc1 and Tc2": "2 F at 2.05 to 2.06 Å and 4 Cl at 2.21 to 2.27 Å [TcF₂Cl₄ octahedron, angles 82 to 96°]", "Cl1, Cl2, Cl3, Cl4, Cl5, Cl6, Cl7 and Cl8": "1 Tc at 2.21 to 2.27 Å", "F1 and F2": "2 Tc at 2.05 to 2.06 Å (168 to 178° apart)"}, "lowest_mixture_of_other_formulas": [{"formula": "TcCl4", "space_group": "Pbca", "share_of_atoms": 0.625, "formation_energy_eV_per_atom": -1.039, "structure_is_from": "the Materials Project"}, {"formula": "TcF4", "space_group": "Fdd2", "share_of_atoms": 0.208, "formation_energy_eV_per_atom": -2.39, "structure_is_from": "our own calculations"}, {"formula": "Cl2", "space_group": "Cmce", "share_of_atoms": 0.167, "formation_energy_eV_per_atom": -0.207, "structure_is_from": "the Materials Project"}], "energy_above_that_mixture_meV_per_atom": 10}, "structure": {"cell": {"a": 8.493, "b": 8.679, "c": 9.492, "alpha": 76.26, "beta": 59.03, "gamma": 70.23}, "sites": [["Tc", "2i", 0.0354, 0.2932, 0.2738], ["Tc", "2i", 0.244, 0.2294, 0.7896], ["Cl", "2i", 0.039, 0.8235, 0.1174], ["Cl", "2i", 0.0785, 0.6688, 0.4652], ["Cl", "2i", 0.1842, 0.0312, 0.2961], ["Cl", "2i", 0.2258, 0.7599, 0.6919], ["Cl", "2i", 0.2946, 0.3888, 0.1743], ["Cl", "2i", 0.3483, 0.1922, 0.5292], ["Cl", "2i", 0.3834, 0.9763, 0.8506], ["Cl", "2i", 0.4787, 0.3398, 0.7331], ["F", "2i", 0.1002, 0.4668, 0.7593], ["F", "2i", 0.1291, 0.2869, 0.0268]], "relaxed_in": "r²SCAN+rVV10", "before_relaxation": {"source": "a guess, made by putting other elements into another crystal's structure, and relaxing or resizing it with learned potentials", "space_group": "P-1", "cell": {"a": 8.069, "b": 9.194, "c": 9.817, "alpha": 77.56, "beta": 67.25, "gamma": 69.72}, "sites": [["Tc", "2i", 0.0194, 0.299, 0.2691], ["Tc", "2i", 0.2392, 0.2396, 0.8231], ["Cl", "2i", 0.036, 0.8039, 0.1329], ["Cl", "2i", 0.0987, 0.6579, 0.4939], ["Cl", "2i", 0.1487, 0.0467, 0.3143], ["Cl", "2i", 0.2423, 0.7282, 0.7407], ["Cl", "2i", 0.2818, 0.3665, 0.222], ["Cl", "2i", 0.3446, 0.2209, 0.581], ["Cl", "2i", 0.3874, 0.9948, 0.8779], ["Cl", "2i", 0.4623, 0.3356, 0.8209], ["F", "2i", 0.0951, 0.4693, 0.7873], ["F", "2i", 0.1273, 0.2742, 0.0452]]}}, "notes_on_the_results": {"notes": ["The states at the Fermi level are averaged over about 0.1 eV. Its bands overlap so little that this average may be what gives it most of them, so they and the Sommerfeld coefficient are only rough.", "Some of its opposed spins lie within one molecule or ion, so they may only be paired there, with no long-range order.", "The crystal's relaxation moved far from the starting structure.", "Through its 4 Cl and 2 F, each Tc shares corners with 2 Tc (Tc–F–Tc 168 to 178°).", "The strongest bonds, judged by their lengths, form separate Tc₄Cl₁₆F₄ groups, and the shortest contact between those is Cl–Cl at 3.17 Å.", "Another structure of this formula, one built by analogy with a form of NbCl₄F, in space group P-1 too, lies 1 meV per atom above the crystal, which counts as a tie, and has nearly the same volume.", "Any gap is under 0.05 eV, as the valence and conduction bands touch or nearly do. They are at most 0.01 eV apart. The crystal's molecules are separate and have unpaired electrons, so the run could miss a gap that needs those to stay on their own molecules, or the molecules to distort or pair up."]}, "run_times": {"relaxation_and_ground_state": ["The learned potential PET-MAD, first guess at the structure, which DFT may not use (24 atoms): 19 s on 4 vCPUs (AMD EPYC).", "r²SCAN+rVV10 single point, 55 runs: from 5 s (24 atoms, 36 k-points, light settings) to 37 s (48 atoms, 24 k-points, spin-polarised, light settings) on 16 vCPUs, summing to 14 min.", "r²SCAN+rVV10 relaxation, 5 runs (spin-polarised): from 77 s (48 atoms, 96 k-points, 2 steps) to 5.8 min (48 atoms, 105 k-points, 12 steps) on 16 vCPUs, summing to 14 min.", "r²SCAN+rVV10 single point with band energies (48 atoms, 105 k-points, bands at 102 k-points, spin-polarised): 4.2 min on 16 vCPUs (Intel Xeon).", "Together these used 8.6 vCPU-hours."]}}